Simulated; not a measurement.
{"film": "amorphous ZrO₂", "guest": "Mo", "charge": "+4", "method": "Plane-wave PAW DFT in our DFT code, at Γ, in fixed periodic cells with one added atom of the guest. Many starts were proposed by a learned potential, and r²SCAN found every structure here, with a cutoff of 330 eV, coarse grids and a held total spin. Energies are single points at those structures, with a free spin and the program's search for lower electronic states, in r²SCAN, r²SCAN+rVV10 and PBEsol at 570 eV, and in HSE06 and DD-PBE0 at 510 eV. (The cutoffs are smooth, and the program's warnings quote their upper ends, 10% higher.) Another method may prefer another site, spin or path than r²SCAN's. DD-PBE0 is PBE0 with 1/ε∞ of exact exchange, here 0.22. A full shell with a wide gap was tested for a magnetic state only in r²SCAN. There is no spin–orbit coupling, and no thermal or zero-point term. A cell's highest filled and lowest empty Kohn–Sham levels are given where they lie at the guest, shifted for its images, which can put them outside the gap.", "cells": "The film is modelled by 6 periodic cells, with no surface, which were chosen from 12 for a low energy and a wide gap. First the learned potential PET-MAD-S 1.6 quenched them from the melt at a median rate of about 70 K/ps, with springs to keep hot anions from pairing. r²SCAN, in an earlier build of our DFT code, then aged each by keeping whichever of over 100 local disturbances lowered it, and r²SCAN+rVV10 relaxed it to zero stress. This record uses 3 of them.", "check_against_measurements": "This film and charge haven't been checked. In the method's main check, which it missed, singly charged ions' barriers in SiO₂ and As₂Se₃ were about a quarter too low. Six looser comparisons were from 56% too low to 31% too high, and four disputed or doubtful measurements were missed by factors of 2 to 9.", "known_errors": "Cells' barriers scatter by a median 21% of their mean. A missed chain leaves a barrier too high, and a missed site too low. Searched twice as hard from another seed, 11 barriers under 2.8 eV moved by a mean of 7% (37% at worst). Higher ones are usually too high: 11 moved by a mean of 12% (39% at worst), mostly downwards. The RPA, at r²SCAN's structures, differed from 113 full shells' barriers by a mean of 4%, and VASP's r²SCAN from 14 barriers by 1%. In cells four times as large, 9 barriers at charge +1 moved by a mean of 1.4%, and 3 other saddles weren't found again. Real films have rarer and deeper traps, and other defects, than a few small cells do.", "film_alone": {"atoms_in_a_cell": {"O": 72, "Zr": 36}, "density_g_per_cm3": 5.51, "r²SCAN_permittivity_at_Γ_as_a_median_of_three_cells": {"static": 21.48, "optical": 4.61}, "gap_at_Γ_eV": {"r²SCAN": 4.1, "r²SCAN+rVV10": 4.09, "PBEsol": 3.59, "HSE06": 5.17, "DD-PBE0": 5.66}}, "definitions": "A cell's barrier is the highest top on the lowest chain of hops found that takes the guest from its lowest site to a site at least 10 Å away, and counts from the lowest site. The search, in r²SCAN, pulled the guest from the low sites in many directions, ran elastic bands between some of them, converged the saddles that mattered, and relaxed to both sides of each. The other methods were run only at the first site and r²SCAN's one or two highest tops, so they can miss their own highest. It's that atom's own barrier, with no field and no other defect. The charge is the whole cell's, and the barrier has no correction for its images. The film's strain energy is that of its atoms as they stand, with the guest taken away, over the untouched film. Its lasting change compares the last site with the first, each emptied and relaxed. Two of the film's atoms count as bonded up to 0.33 Å over their covalent radii's sum, unless both are Si, Ge, B or P and they share two or more N, O or C neighbours. A bond is listed as broken or made only if their distance also changes by over 0.5 Å, and a metal's contacts with metals, Si or Ge aren't listed.", "this_charge's_mean_energy_over_the_stablest_at_mid-gap_eV": {"r²SCAN": 0.0, "HSE06": 0.0}, "mean_barrier_eV": {"r²SCAN": 4.7, "r²SCAN+rVV10": 4.72, "PBEsol": 4.1, "HSE06": 4.63, "DD-PBE0": 4.62}, "methods_spread_percent_of_r²SCAN's": 13, "methods_agree_on_the_cells'_order": true, "rates": {"about": "log₁₀ of the rate a second of such a move, from each method's mean barrier, with an assumed prefactor of 10¹³ a second, no field, and the film and the charge unchanged. An error of 0.2 eV is 1.5 powers of ten at 400 °C.", "100 °C": {"r²SCAN": -50.5, "r²SCAN+rVV10": -50.7, "PBEsol": -42.4, "HSE06": -49.5, "DD-PBE0": -49.4, "r²SCAN's_slowest_and_fastest_cells": [-60.1, -41.9]}, "400 °C": {"r²SCAN": -22.2, "r²SCAN+rVV10": -22.3, "PBEsol": -17.7, "HSE06": -21.7, "DD-PBE0": -21.6, "r²SCAN's_slowest_and_fastest_cells": [-27.5, -17.4]}}, "by_cell": {"cell 1": {"search": "7 paths that a learned potential proposed, 175 pulls and 18 bands met 182 sites and 32 converged saddles, in 13,051 force calls, of which the last 5,464 gained little or nothing.", "barrier_eV": {"r²SCAN": 5.41, "r²SCAN+rVV10": 5.38, "PBEsol": 4.84, "HSE06": 5.49, "DD-PBE0": 5.46}, "r²SCAN": {"lowest_site": {"film's_bonds_changed": {"broken": {"Zr–O": 6}, "made": {"Zr–O": 4}}, "neighbours_Å": "O 1.97, O 2.04, O 2.10, O 2.11, O 2.19, O 2.23, O 2.23", "guest's_Bader_charge_e": 2.23, "cell's_moment_μB": 2.0, "guest's_Hirshfeld_moment_μB": 1.49, "highest_filled_level": {"over_the_film's_valence_edge_eV": 0.97, "share_on_the_guest": 0.57}, "lowest_empty_level": {"over_the_film's_valence_edge_eV": 2.59, "share_on_the_guest": 0.51}, "film's_strain_energy_eV": 7.06, "atoms_within_3.6_Å_of_the_guest_xyz": "O -0.38 -0.68 -1.81; O 0.98 -0.16 1.78; O -1.10 1.31 1.22; O 1.70 0.90 -0.87; O -1.71 -1.05 0.87; O 1.25 -1.79 -0.47; O -0.77 1.69 -1.23; Zr -1.07 -0.08 2.86; Zr -3.09 0.27 0.01; Zr 2.01 -0.63 -2.30; Zr 2.95 1.05 0.87; O 1.64 2.74 0.75; Zr -1.34 0.79 -3.08; Zr 1.02 3.08 -1.29; Zr -0.36 -2.79 -2.08"}, "highest_top": {"distance_from_the_lowest_site_Å": 4.9, "film's_bonds_changed_since_then": {"broken": {"Zr–O": 8}, "made": {"Zr–O": 11}}, "neighbours_Å": "O 1.85, O 1.92, O 2.06, O 2.12, O 2.12, O 2.22", "guest's_Bader_charge_e": 2.19, "cell's_moment_μB": 2.0, "guest's_Hirshfeld_moment_μB": 1.4, "highest_filled_level": {"over_the_film's_valence_edge_eV": 1.32, "share_on_the_guest": 0.55}, "lowest_empty_level": {"over_the_film's_valence_edge_eV": 2.07, "share_on_the_guest": 0.54}, "film's_strain_energy_eV": 11.42, "atoms_within_3.6_Å_of_the_guest_xyz": "O -0.31 0.18 -1.81; O 0.56 -0.50 1.77; O 1.02 -1.62 -0.75; O -1.69 -1.28 -0.07; O -0.64 1.72 1.07; O 2.02 0.81 -0.44; Zr 2.41 -1.16 0.68; Zr -0.71 -2.09 -1.80; O -1.08 2.64 -1.42; Zr 0.71 1.38 2.80; Zr -2.64 1.36 1.29; Zr -2.11 0.84 -2.43; O 2.58 0.89 2.04; O -3.32 1.10 -0.61"}, "hops": [{"top_eV": 1.78, "neighbours_at_the_top_Å": "O 1.91, O 2.02, O 2.05, O 2.06, O 2.06, O 2.53", "next_site_eV": 0.71, "neighbours_there_Å": "O 1.91, O 1.92, O 1.96, O 2.05, O 2.08", "guest_moves_Å": 2.8, "film's_largest_move_Å": 1.9, "lesser_sites_passed": 5}, {"top_eV": 4.76, "top_is": "the highest point of a pull or a band, as no saddle converged", "neighbours_at_the_top_Å": "O 1.94, O 1.96, O 2.02, O 2.03, O 2.16, O 2.29, O 2.52, Zr 2.65", "next_site_eV": 2.38, "neighbours_there_Å": "O 1.90, O 1.91, O 2.02, O 2.07, O 2.07, O 2.35", "guest_moves_Å": 1.5, "film's_largest_move_Å": 1.2}, {"top_eV": 5.41, "neighbours_at_the_top_Å": "O 1.85, O 1.92, O 2.06, O 2.12, O 2.12, O 2.22", "next_site_eV": 2.05, "neighbours_there_Å": "O 1.91, O 1.96, O 1.98, O 2.00, O 2.14, O 2.23", "guest_moves_Å": 3.4, "film's_largest_move_Å": 2.0, "lesser_sites_passed": 3}, {"top_eV": 4.51, "top_is": "the highest point of a pull or a band, as no saddle converged", "neighbours_at_the_top_Å": "O 1.88, O 1.92, O 1.96, O 2.06, O 2.12, O 2.32", "next_site_eV": 1.47, "neighbours_there_Å": "O 1.95, O 1.95, O 2.01, O 2.05, O 2.08, O 2.21, O 2.76", "guest_moves_Å": 1.0, "film's_largest_move_Å": 2.0}, {"top_eV": 3.74, "neighbours_at_the_top_Å": "O 1.93, O 1.96, O 2.03, O 2.07, O 2.23, O 2.46, O 2.70", "next_site_eV": 0.66, "neighbours_there_Å": "O 1.89, O 1.92, O 2.10, O 2.11, O 2.12, O 2.15", "guest_moves_Å": 2.5, "film's_largest_move_Å": 2.9, "lesser_sites_passed": 5}, {"top_eV": 2.08, "neighbours_at_the_top_Å": "O 1.86, O 1.93, O 1.99, O 1.99, O 2.15, O 2.32", "next_site_eV": 1.97, "neighbours_there_Å": "O 1.89, O 1.95, O 1.99, O 2.00, O 2.14, O 2.22", "guest_moves_Å": 0.9, "film's_largest_move_Å": 2.2}], "film's_bonds_changed_at_the_end": {"broken": {"Zr–O": 9}, "made": {"Zr–O": 16}}, "lasting_change_in_the_film_eV": 2.95}}, "cell 2": {"search": "21 paths that a learned potential proposed, 1188 pulls and 35 bands met 610 sites and 135 converged saddles, in 56,495 force calls, of which the last 7,096 gained little or nothing. It had gone on from a lower site that was found after it first ended.", "barrier_eV": {"r²SCAN": 4.07, "r²SCAN+rVV10": 4.06, "PBEsol": 3.73, "HSE06": 4.21, "DD-PBE0": 4.17}, "r²SCAN": {"lowest_site": {"film's_bonds_changed": {"broken": {"Zr–O": 9}, "made": {"Zr–O": 9}}, "neighbours_Å": "O 1.89, O 1.97, O 2.00, O 2.08, O 2.15, O 2.38", "guest's_Bader_charge_e": 2.29, "cell's_moment_μB": 2.0, "guest's_Hirshfeld_moment_μB": 1.47, "highest_filled_level": {"over_the_film's_valence_edge_eV": 1.39, "share_on_the_guest": 0.58}, "lowest_empty_level": {"over_the_film's_valence_edge_eV": 2.99, "share_on_the_guest": 0.41}, "film's_strain_energy_eV": 6.85, "atoms_within_3.6_Å_of_the_guest_xyz": "O -1.69 -0.47 0.70; O -0.74 1.66 -0.77; O 1.41 -1.20 -0.74; O 0.66 0.66 1.85; O -0.93 -0.86 -1.74; O 1.85 1.43 -0.40; O 0.21 -2.10 1.96; Zr -2.84 -0.29 -1.19; Zr 0.66 -0.84 -2.96; Zr 2.22 2.01 1.55; O 0.33 3.18 1.21; Zr -1.75 2.94 0.58; Zr 0.58 -0.71 3.35; Zr 3.36 -0.03 -0.87; O 2.20 0.43 -2.66; Zr 1.30 2.33 -2.28"}, "highest_top": {"distance_from_the_lowest_site_Å": 10.8, "film's_bonds_changed_since_then": {"broken": {"Zr–O": 15}, "made": {"Zr–O": 15}}, "neighbours_Å": "O 1.84, O 1.94, O 1.96, O 2.07, O 2.12", "guest's_Bader_charge_e": 2.17, "cell's_moment_μB": 2.0, "guest's_Hirshfeld_moment_μB": 1.34, "highest_filled_level": {"over_the_film's_valence_edge_eV": 1.39, "share_on_the_guest": 0.51}, "lowest_empty_level": {"over_the_film's_valence_edge_eV": 2.32, "share_on_the_guest": 0.53}, "film's_strain_energy_eV": 8.98, "atoms_within_3.6_Å_of_the_guest_xyz": "O -0.48 -0.62 1.67; O -0.25 1.82 0.63; O 0.56 -1.48 -1.15; O 1.77 0.74 -0.77; O -1.83 -0.60 -0.87; Zr -1.08 -2.50 -0.20; O 2.57 -1.01 1.09; Zr 1.04 2.73 -0.82; Zr 1.46 -0.05 -2.74; O -0.52 -0.05 -3.31; Zr -2.41 -0.21 2.51; O -2.61 -2.06 1.16; O 0.24 -2.99 1.87; O -3.37 0.80 0.84"}, "hops": [{"top_eV": 1.85, "neighbours_at_the_top_Å": "O 1.89, O 1.92, O 1.95, O 2.22, O 2.22, O 2.49", "next_site_eV": 0.93, "neighbours_there_Å": "O 2.02, O 2.02, O 2.04, O 2.11, O 2.20, O 2.26, O 2.31", "guest_moves_Å": 2.3, "film's_largest_move_Å": 0.9, "lesser_sites_passed": 2}, {"top_eV": 3.87, "neighbours_at_the_top_Å": "O 1.83, O 1.90, O 1.98, O 1.99", "next_site_eV": 1.52, "neighbours_there_Å": "O 1.96, O 2.02, O 2.04, O 2.09, O 2.24, O 2.25, O 2.31", "guest_moves_Å": 3.4, "film's_largest_move_Å": 1.2}, {"top_eV": 3.49, "neighbours_at_the_top_Å": "O 1.92, O 1.95, O 1.99, O 2.00, O 2.05, O 2.18", "next_site_eV": 3.01, "neighbours_there_Å": "O 1.94, O 2.00, O 2.00, O 2.00, O 2.06, O 2.14", "guest_moves_Å": 2.1, "film's_largest_move_Å": 1.7, "lesser_sites_passed": 5}, {"top_eV": 3.57, "neighbours_at_the_top_Å": "O 1.95, O 1.96, O 1.97, O 2.01, O 2.17, O 2.33", "next_site_eV": 2.22, "neighbours_there_Å": "O 1.88, O 1.97, O 1.98, O 2.00, O 2.10, O 2.20", "guest_moves_Å": 1.9, "film's_largest_move_Å": 1.3, "lesser_sites_passed": 3}, {"top_eV": 2.8, "neighbours_at_the_top_Å": "O 1.88, O 1.91, O 1.91, O 1.92, O 2.27", "next_site_eV": 1.7, "neighbours_there_Å": "O 1.92, O 1.93, O 1.97, O 2.01, O 2.16, O 2.16", "guest_moves_Å": 2.5, "film's_largest_move_Å": 1.2, "lesser_sites_passed": 2}, {"top_eV": 4.07, "neighbours_at_the_top_Å": "O 1.84, O 1.94, O 1.96, O 2.07, O 2.12", "next_site_eV": 3.37, "neighbours_there_Å": "O 1.89, O 1.99, O 1.99, O 2.02, O 2.18, O 2.24", "guest_moves_Å": 1.9, "film's_largest_move_Å": 0.8}], "film's_bonds_changed_at_the_end": {"broken": {"Zr–O": 11}, "made": {"Zr–O": 16}}, "lasting_change_in_the_film_eV": 0.0}}, "cell 3": {"search": "15 paths that a learned potential proposed, 486 pulls and 19 bands met 363 sites and 62 converged saddles, in 27,046 force calls, of which the last 5,363 gained little or nothing. It had gone on from a lower site that was found after it first ended.", "barrier_eV": {"r²SCAN": 4.62, "r²SCAN+rVV10": 4.71, "PBEsol": 3.74, "HSE06": 4.19, "DD-PBE0": 4.22}, "r²SCAN": {"lowest_site": {"film's_bonds_changed": {"broken": {"Zr–O": 12}, "made": {"Zr–O": 11}}, "neighbours_Å": "O 1.94, O 1.98, O 2.04, O 2.04, O 2.09, O 2.23", "guest's_Bader_charge_e": 2.28, "cell's_moment_μB": 2.0, "guest's_Hirshfeld_moment_μB": 1.49, "highest_filled_level": {"over_the_film's_valence_edge_eV": 1.03, "share_on_the_guest": 0.6}, "lowest_empty_level": {"over_the_film's_valence_edge_eV": 2.13, "share_on_the_guest": 0.59}, "film's_strain_energy_eV": 6.79, "atoms_within_3.6_Å_of_the_guest_xyz": "O -0.39 -0.10 -1.90; O 1.10 0.08 1.65; O -0.76 -1.67 0.88; O 1.55 -1.11 -0.72; O -1.43 0.86 1.25; O 0.46 2.09 -0.63; Zr -1.39 1.87 -1.77; Zr 0.66 -2.02 -2.37; Zr -0.07 1.35 2.98; Zr 0.79 -1.94 2.63; Zr -2.55 -0.77 2.07; O -3.06 0.64 -1.32"}, "highest_top": {"distance_from_the_lowest_site_Å": 10.1, "film's_bonds_changed_since_then": {"broken": {"Zr–O": 22}, "made": {"Zr–O": 20}}, "neighbours_Å": "O 1.93, O 2.04, O 2.04, O 2.06, O 2.08, O 2.23, O 2.50", "guest's_Bader_charge_e": 2.2, "cell's_moment_μB": 2.0, "guest's_Hirshfeld_moment_μB": 1.4, "highest_filled_level": {"over_the_film's_valence_edge_eV": 1.25, "share_on_the_guest": 0.49}, "lowest_empty_level": {"over_the_film's_valence_edge_eV": 2.9, "share_on_the_guest": 0.41}, "film's_strain_energy_eV": 11.07, "atoms_within_3.6_Å_of_the_guest_xyz": "O 1.01 -1.56 -0.54; O -0.59 0.92 1.72; O -1.40 1.30 -0.72; O 1.74 0.20 1.09; O -1.61 -1.10 -0.74; O 1.00 1.75 -0.95; O -0.44 -1.77 1.71; Zr 1.36 2.17 1.05; Zr 1.59 -1.73 1.68; Zr -0.36 -2.12 -2.07; Zr -2.46 1.86 0.96; O -2.90 -0.12 1.53; O -0.30 3.36 0.85; Zr -2.58 -2.12 0.99; Zr -2.70 0.31 -2.20; Zr -0.52 3.19 -1.37; O 1.21 -1.09 -3.13"}, "hops": [{"top_eV": 2.77, "neighbours_at_the_top_Å": "O 1.85, O 1.89, O 1.97, O 2.05, O 2.12", "next_site_eV": 1.84, "neighbours_there_Å": "O 1.96, O 1.96, O 1.96, O 2.07, O 2.10, O 2.12", "guest_moves_Å": 3.5, "film's_largest_move_Å": 1.2, "lesser_sites_passed": 3}, {"top_eV": 4.45, "neighbours_at_the_top_Å": "O 1.95, O 1.95, O 1.97, O 1.98, O 2.13, O 2.23, Zr 2.63, O 2.77", "next_site_eV": 0.39, "neighbours_there_Å": "O 1.88, O 2.00, O 2.01, O 2.13, O 2.14, O 2.19", "guest_moves_Å": 2.9, "film's_largest_move_Å": 2.5, "lesser_sites_passed": 2}, {"top_eV": 3.28, "top_is": "the highest point of a pull or a band, as no saddle converged", "neighbours_at_the_top_Å": "O 1.74, O 1.89, O 2.02, O 2.03", "next_site_eV": 1.34, "neighbours_there_Å": "O 1.85, O 1.90, O 2.01, O 2.07, O 2.14, O 2.22", "guest_moves_Å": 2.6, "film's_largest_move_Å": 1.5}, {"top_eV": 4.38, "top_is": "the highest point of a pull or a band, as no saddle converged", "neighbours_at_the_top_Å": "O 1.76, O 1.86, O 1.91, O 2.09, O 2.49, Zr 3.22", "next_site_eV": 2.21, "neighbours_there_Å": "O 1.83, O 1.91, O 1.99, O 2.10, O 2.12, O 2.25, Zr 2.61", "guest_moves_Å": 2.1, "film's_largest_move_Å": 1.0, "lesser_sites_passed": 2}, {"top_eV": 3.83, "top_is": "the highest point of a pull or a band, as no saddle converged", "neighbours_at_the_top_Å": "O 1.88, O 1.91, O 1.94, O 2.32, O 2.33, O 2.46, O 2.75", "next_site_eV": 1.88, "neighbours_there_Å": "O 1.83, O 1.88, O 1.99, O 2.08, O 2.08, O 2.66, O 2.80", "guest_moves_Å": 0.7, "film's_largest_move_Å": 1.5, "lesser_sites_passed": 1}, {"top_eV": 4.62, "neighbours_at_the_top_Å": "O 1.93, O 2.04, O 2.04, O 2.06, O 2.08, O 2.23, O 2.50", "next_site_eV": 2.77, "neighbours_there_Å": "O 1.98, O 2.01, O 2.05, O 2.11, O 2.12, O 2.30, O 2.46", "guest_moves_Å": 3.9, "film's_largest_move_Å": 2.0, "lesser_sites_passed": 3}], "film's_bonds_changed_at_the_end": {"broken": {"Zr–O": 27}, "made": {"Zr–O": 22}}, "lasting_change_in_the_film_eV": 1.53}}}, "doubts": ["Some of these results are doubtful; see the notes after them."], "notes_on_the_results": {"doubts": ["At the highest top in cell 1, the state in PBEsol has a moment of about 0 μB, but the structure was found with 2.", "In cell 1 the guest leaves the film damaged, so a lower way probably exists, which may be a collective one.", "In cell 3 the guest leaves the film damaged, so a lower way probably exists, which may be a collective one."]}, "run_times": ["further relaxations at one charge, in r²SCAN at the searches' cutoff, in our DFT code, 3 runs (109 atoms): 2,691 to 3,289 s each on 16 vCPUs (Intel Xeon).", "a stretch of the search for hops, in r²SCAN at the searches' cutoff, in our DFT code, 4 runs (109 atoms): 3 to 9,412 s each on 16 vCPUs (AMD EPYC, Intel Xeon).", "searches for saddles and their ends with a learned potential, and not DFT, 10 runs (109 atoms): 481 to 928 s each on one shared H100.", "saddles from proposed paths, in r²SCAN at the searches' cutoff, in our DFT code, 5 runs (109 atoms): 207 to 687 s each on one H100.", "a stretch of the search for hops, in r²SCAN at the searches' cutoff, in our DFT code, 12 runs (109 atoms): 3 to 2,488 s each on one H100.", "bands that could complete a lower chain, in r²SCAN at the searches' cutoff, in our DFT code, 5 runs (109 atoms): 61 to 160 s each on one H100.", "single points in r²SCAN, with the search for lower states, in our DFT code, 14 runs (108 to 109 atoms): 157 to 1,585 s each on 8 vCPUs (AMD EPYC, AMD EPYC 9755).", "single points in r²SCAN, then r²SCAN+rVV10, then PBEsol, with the search for lower states, in our DFT code, 7 runs (109 atoms): 201 to 718 s each on 8 vCPUs (AMD EPYC, AMD EPYC 9755, Intel Xeon).", "single points in HSE06, then DD-PBE0, with the search for lower states, in our DFT code, 7 runs (109 atoms): 28 to 64 s each on one H100.", "relaxations of the film with the guest taken out, in r²SCAN at the searches' cutoff, in our DFT code, 5 runs (108 atoms): 156 to 393 s each on 4 vCPUs (AMD EPYC 9755, Intel Xeon)."]}